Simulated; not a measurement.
{"formula": "Zn4V2O9", "space_group": "P2_1", "property": "surface energy and band edges", "of": {"face": "(1 0 -1)", "terminations": ["O, with O at 0.15 Å and ZnO2 at 0.41 Å beneath it as cut", "O, with O at 0.21 Å and 2 O at 0.82 Å beneath it as cut"]}, "method": {"name": "r²SCAN on a slab", "program": "dft"}, "notes": ["The slab's two sides differ, so its energy and stress are their means, and any pair of numbers is in the order of the terminations.", "The slab is bare and stoichiometric. A learned potential (PET-OMat) chose its cut.", "The remaining notes are on the crystal's structure and ground state.", "In our tests on thirteen oxides of pentavalent V, the gap in r²SCAN was from 13% narrower than the measured one to 30% wider, and more often wider."], "caution": "Some of these results are doubtful; see the notes after them.", "values": {"mean_surface_energy_J_per_m2": null, "ionisation_energy_eV": null, "electron_affinity_eV": null}, "structure": {"cell": {"a": 9.668, "b": 8.135, "c": 10.326, "beta": 117.27}, "sites": [["Zn", "2a", 0.0635, 0, 0.2366], ["Zn", "2a", 0.0664, 0.3882, 0.2273], ["Zn", "2a", 0.1936, 0.7517, 0.0823], ["Zn", "2a", 0.2518, 0.0068, 0.7402], ["Zn", "2a", 0.2607, 0.3816, 0.7376], ["Zn", "2a", 0.285, 0.7031, 0.3885], ["Zn", "2a", 0.3976, 0.4536, 0.2069], ["Zn", "2a", 0.4403, 0.0301, 0.2824], ["V", "2a", 0.0425, 0.7037, 0.5565], ["V", "2a", 0.144, 0.1748, 0.0035], ["V", "2a", 0.3598, 0.1894, 0.5202], ["V", "2a", 0.4678, 0.6776, 0.9696], ["O", "2a", 0.0115, 0.1824, 0.0794], ["O", "2a", 0.0581, 0.878, 0.6616], ["O", "2a", 0.0796, 0.5307, 0.6683], ["O", "2a", 0.0716, 0.3144, 0.8707], ["O", "2a", 0.131, 0.1964, 0.6013], ["O", "2a", 0.1377, 0.9768, 0.9455], ["O", "2a", 0.1848, 0.718, 0.5096], ["O", "2a", 0.1863, 0.1892, 0.3658], ["O", "2a", 0.2214, 0.5411, 0.2342], ["O", "2a", 0.2591, 0.8911, 0.2555], ["O", "2a", 0.3205, 0.2277, 0.1486], ["O", "2a", 0.3456, 0.195, 0.8852], ["O", "2a", 0.3461, 0.6294, 0.0454], ["O", "2a", 0.3825, 0.3713, 0.6076], ["O", "2a", 0.3972, 0.0253, 0.6404], ["O", "2a", 0.4154, 0.8555, 0.878], ["O", "2a", 0.4482, 0.5263, 0.8454], ["O", "2a", 0.4987, 0.1765, 0.4597]], "relaxed_in": "r²SCAN", "starting_structure": "a measured one from the Crystallography Open Database", "slab": {"atoms": 180, "thickness_A": 25.5, "surface_cell": {"a": 8.13, "b": 10.42, "gamma": 90.0}}}, "ground_state": {"method": "r²SCAN", "program": "dft", "energy_above_hull_meV_per_atom": 8, "magnetic_order": "none"}, "notes_on_the_results": {"notes": ["As cut, the slab has an electric field inside, from a polar cut or from charge that passes between its sides, and it wasn't relaxed. Another termination of this face needn't have one. Such a field tilts a slab's levels, and makes its energy depend on its thickness. So its figures are unreliable, and none is given as a value.", "The cut breaks 9.4 Zn–O (1.90 to 2.16 Å) bonds per nm², besides 1.2 Zn–O (2.47 Å) contacts, for the two new faces together."], "on_the_method": {"known_error": "None applies, since it gives no value."}}, "run_times": {"this_property": ["The learned potential PET-OMat, first guess at the structure, which DFT may not use (60 atoms): 23 s on 4 vCPUs (AMD EPYC).", "The learned potential PET-OMat, screening and relaxations of candidate slabs, 7 runs: from 10 s (at most 128 atoms) to 15 min (at most 128 atoms, 9 faces) on 16 vCPUs, summing to 44 min.", "r²SCAN single point, 22 runs: from 21 s (60 atoms, 18 k-points) to 29 min (180 atoms, 42 k-points, cell with vacuum) on 16 vCPUs (AMD EPYC), summing to 2.9 h.", "r²SCAN single point, 2 runs (300 atoms, 25 k-points, cell with vacuum): 41 to 73 min each on 32 vCPUs (Intel Xeon).", "r²SCAN relaxation in a fixed cell, 2 runs (4 k-points, cell with vacuum): 2.2 min (120 atoms, 9 steps) and 2.9 min (180 atoms, 6 steps) on 16 vCPUs (AMD EPYC).", "r²SCAN single point with band energies, 3 runs: from 24 s (60 atoms, 18 k-points, bands at 1 k-point) to 6.4 min (180 atoms, 9 k-points, bands at 14 k-points, cell with vacuum) on 16 vCPUs (AMD EPYC), summing to 7.3 min.", "HSE06 single point with band energies (60 atoms, 20 k-points, bands at 2 k-points): 2.2 min on 32 vCPUs (Intel Xeon).", "HSE06 single point (120 atoms, 4 k-points, cell with vacuum): 2.7 h on 32 vCPUs (Intel Xeon).", "Together these used 208 vCPU-hours.", "These runs were for 7 cuts of its faces together."]}}